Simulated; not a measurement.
{"material": "In₀.₀₆₂₅Al₀.₉₃₇₅N/Al₀.₈₁₂₅Ga₀.₁₈₇₅N on GaN(0001)", "family": "junctions of wurtzite nitrides and oxides", "design": {"substrate": "GaN", "face": "0001", "first": "In0.0625Al0.9375N", "second": "Al0.8125Ga0.1875N"}, "junction": "In₀.₀₆₂₅Al₀.₉₃₇₅N/Al₀.₈₁₂₅Ga₀.₁₈₇₅N on GaN(0001)", "substrate": "GaN", "face": "0001", "method": "VASP. Each layer is strained to the substrate's lattice and relaxed in r²SCAN+rVV10. Its band edges are HSE06's, plus the shift that spin–orbit coupling gives the valence edge in r²SCAN. A superlattice of the two, relaxed in r²SCAN, lines them up. An alloy's conduction edge is the centre of its lowest unfolded valley.", "check_against_measurements": {"summary": "Against ten measured wurtzite junctions, all with GaN or ZnO as one side, changes in the barrier for holes were worse than predicting none. That comes from ScAlN on GaN, which missed a second-hand value (Jin et al., 2020, as quoted by Lonergan et al., 2026) by 0.79 eV. Our DFT code gives the same barrier within 0.01, and the cause is unchecked. Scandium was left out of these rules after that was seen. The other nine missed by 0.07 on average, where their measured barriers average only 0.11 and none is over 0.25, so they miss the bar too. Of four barriers for electrons, two came out at about half the measured value, and one at over twice it. Larger barriers are unchecked, and the gaps weren't scored.", "properties": {"barrier for electrons": {"bar": "missed, with only four measured junctions against the six needed, which were 0.18 eV off on barriers that average 0.33", "least_change_taken_as_resolved": "0.35 eV"}, "barrier for holes": {"bar": "missed, with an error in a change of 0.25 eV, or 0.09 without one junction with scandium, where predicting no change has 0.17 and the bar is half of that", "least_change_taken_as_resolved": "0.35 eV"}}, "failed": {"barrier for holes, counting one junction with scandium, which was then left out of the family": "an error in a change of 0.25 eV, against a bar of 0.09 and 0.17 for predicting no change"}}, "limits": "The atoms are at rest and the interfaces abrupt. Each layer is taken as coherent and uniform, whether or not it could be grown so. This method's gaps are mostly too small, by up to about 0.3 eV in cubic III–V compounds, 0.5 in cubic II–VI ones and 0.9 in ZnO, so it can close a narrow gap that is really open. On this polar face the layers' polarisation gives them fields. The barriers are the steps at the interfaces, without those. An alloy's small cell can split its top valence bands without any strain, which lifts its valence edge. The small cell also mixes the valleys, so the conduction edge can lie 0.3 eV above the cell's lowest level, and is then uncertain by about 0.1. The line-up is the mean over two cuts of the alloy's cell, of which the first is shown.", "definition": "A barrier is the step in energy that a carrier meets in passing from the first layer into the second, as the mean of the superlattice's two interfaces. For electrons it is the second layer's conduction edge less the first's, and for holes the first layer's valence edge less the second's.", "barriers_eV": {"HSE06": {"electrons": 0.003, "holes": -0.052}, "HSE06 with spin–orbit coupling": {"electrons": 0.003, "holes": -0.052}}, "alignment_as_calculated": "of type II, with electrons in the first layer and holes in the second, whose edges lie 4.67 eV apart, though its smaller barrier is near enough to zero for the method's error to change the type", "fields_along_0001_in_the_superlattices_layers_MV_per_cm": [0.1, -0.4], "first_layer": {"material": "In0.0625Al0.9375N", "cell": "one special quasirandom structure of 32 atoms", "unstrained_a_by_Vegards_law_A": 3.129, "mean_strain_in_plane_percent": 1.69, "strain_along_growth_axis_percent": -0.89, "mean_tensile_stress_in_plane_GPa": 7.5, "mean_bond_lengths_A": {"Al–N": 1.911, "In–N": 2.098}, "band_gap_eV": {"HSE06": 4.718, "HSE06 with spin–orbit coupling": 4.718}, "HSE06_valleys_above_conduction_edge_eV": {"Γ": [0.0], "U": [1.27, 1.27, 1.27], "K": [1.58], "M": [1.94, 1.94, 1.94]}, "r2SCAN_splitting_of_top_two_valence_bands_by_strain_and_the_cells_low_symmetry_eV": 0.14, "structure_before_relaxing": {"cell_A": [[6.364, 0.0, 0.0], [-3.182, 5.511, 0.0], [0.0, 0.0, 9.933]], "symbols": ["In", "N", "Al", "N", "Al", "N", "Al", "N", "Al", "N", "Al", "N", "Al", "N", "Al", "N", "Al", "N", "Al", "N", "Al", "N", "Al", "N", "Al", "N", "Al", "N", "Al", "N", "Al", "N"], "positions_A": [[0.0, 1.837, 1.242], [0.0, 1.837, 3.104], [1.591, 0.919, 3.725], [1.591, 0.919, 0.621], [0.0, 1.837, 6.208], [0.0, 1.837, 8.071], [1.591, 0.919, 8.692], [1.591, 0.919, 5.588], [-1.591, 4.593, 1.242], [-1.591, 4.593, 3.104], [0.0, 3.674, 3.725], [0.0, 3.674, 0.621], [-1.591, 4.593, 6.208], [-1.591, 4.593, 8.071], [0.0, 3.674, 8.692], [0.0, 3.674, 5.588], [3.182, 1.837, 1.242], [3.182, 1.837, 3.104], [4.773, 0.919, 3.725], [4.773, 0.919, 0.621], [3.182, 1.837, 6.208], [3.182, 1.837, 8.071], [4.773, 0.919, 8.692], [4.773, 0.919, 5.588], [1.591, 4.593, 1.242], [1.591, 4.593, 3.104], [3.182, 3.674, 3.725], [3.182, 3.674, 0.621], [1.591, 4.593, 6.208], [1.591, 4.593, 8.071], [3.182, 3.674, 8.692], [3.182, 3.674, 5.588]]}, "structure_after_relaxing": {"cell_A": [[6.364, 0.0, 0.0], [-3.182, 5.511, 0.0], [0.0, 0.0, 9.945]], "symbols": ["In", "N", "Al", "N", "Al", "N", "Al", "N", "Al", "N", "Al", "N", "Al", "N", "Al", "N", "Al", "N", "Al", "N", "Al", "N", "Al", "N", "Al", "N", "Al", "N", "Al", "N", "Al", "N"], "positions_A": [[-0.0, 1.837, 1.216], [-0.0, 1.837, 3.35], [1.608, 0.909, 3.757], [1.719, 0.845, 0.572], [-0.0, 1.837, 6.182], [-0.0, 1.837, 8.109], [1.61, 0.907, 8.631], [1.604, 0.911, 5.653], [-1.579, 4.6, 1.208], [-1.586, 4.596, 3.134], [-0.0, 3.694, 3.757], [0.0, 3.822, 0.572], [-1.6, 4.588, 6.194], [-1.604, 4.585, 8.084], [0.0, 3.697, 8.631], [-0.0, 3.689, 5.653], [3.182, 1.823, 1.208], [3.182, 1.831, 3.134], [4.756, 0.909, 3.757], [4.645, 0.845, 0.572], [3.182, 1.847, 6.194], [3.182, 1.853, 8.084], [4.754, 0.907, 8.631], [4.76, 0.911, 5.653], [1.579, 4.6, 1.208], [1.586, 4.596, 3.134], [3.182, 3.674, 3.692], [3.182, 3.674, 0.655], [1.6, 4.588, 6.194], [1.604, 4.585, 8.084], [3.182, 3.674, 8.674], [3.182, 3.674, 5.6]]}}, "second_layer": {"material": "Al0.8125Ga0.1875N", "cell": "one special quasirandom structure of 32 atoms", "unstrained_a_by_Vegards_law_A": 3.117, "mean_strain_in_plane_percent": 2.09, "strain_along_growth_axis_percent": -1.05, "mean_tensile_stress_in_plane_GPa": 9.5, "mean_bond_lengths_A": {"Al–N": 1.911, "Ga–N": 1.961}, "band_gap_eV": {"HSE06": 4.669, "HSE06 with spin–orbit coupling": 4.669}, "HSE06_valleys_above_conduction_edge_eV": {"Γ": [0.0], "U": [1.28, 1.28, 1.28], "K": [1.68], "M": [1.86, 1.84, 1.84]}, "r2SCAN_splitting_of_top_two_valence_bands_by_strain_and_the_cells_low_symmetry_eV": 0.311, "structure_before_relaxing": {"cell_A": [[6.364, 0.0, 0.0], [-3.182, 5.511, 0.0], [0.0, 0.0, 9.897]], "symbols": ["Al", "N", "Al", "N", "Al", "N", "Al", "N", "Al", "N", "Al", "N", "Al", "N", "Ga", "N", "Ga", "N", "Al", "N", "Al", "N", "Al", "N", "Ga", "N", "Al", "N", "Al", "N", "Al", "N"], "positions_A": [[0.0, 1.837, 1.237], [0.0, 1.837, 3.093], [1.591, 0.919, 3.711], [1.591, 0.919, 0.619], [0.0, 1.837, 6.185], [0.0, 1.837, 8.041], [1.591, 0.919, 8.66], [1.591, 0.919, 5.567], [-1.591, 4.593, 1.237], [-1.591, 4.593, 3.093], [0.0, 3.674, 3.711], [0.0, 3.674, 0.619], [-1.591, 4.593, 6.185], [-1.591, 4.593, 8.041], [0.0, 3.674, 8.66], [0.0, 3.674, 5.567], [3.182, 1.837, 1.237], [3.182, 1.837, 3.093], [4.773, 0.919, 3.711], [4.773, 0.919, 0.619], [3.182, 1.837, 6.185], [3.182, 1.837, 8.041], [4.773, 0.919, 8.66], [4.773, 0.919, 5.567], [1.591, 4.593, 1.237], [1.591, 4.593, 3.093], [3.182, 3.674, 3.711], [3.182, 3.674, 0.619], [1.591, 4.593, 6.185], [1.591, 4.593, 8.041], [3.182, 3.674, 8.66], [3.182, 3.674, 5.567]]}, "structure_after_relaxing": {"cell_A": [[6.364, 0.0, 0.0], [-3.182, 5.511, 0.0], [0.0, 0.0, 9.915]], "symbols": ["Al", "N", "Al", "N", "Al", "N", "Al", "N", "Al", "N", "Al", "N", "Al", "N", "Ga", "N", "Ga", "N", "Al", "N", "Al", "N", "Al", "N", "Ga", "N", "Al", "N", "Al", "N", "Al", "N"], "positions_A": [[0.001, 1.831, 1.225], [-0.001, 1.833, 3.133], [1.588, 0.917, 3.703], [1.556, 0.898, 0.632], [0.002, 1.836, 6.159], [0.003, 1.798, 8.053], [1.588, 0.917, 8.637], [1.591, 0.918, 5.602], [-1.595, 4.597, 1.225], [-1.595, 4.594, 3.133], [-0.005, 3.671, 3.698], [-0.034, 3.655, 0.688], [-1.592, 4.595, 6.159], [-1.624, 4.615, 8.053], [-0.003, 3.673, 8.639], [-0.003, 3.672, 5.603], [3.183, 1.838, 1.214], [3.183, 1.838, 3.181], [4.776, 0.922, 3.715], [4.809, 0.94, 0.608], [3.18, 1.836, 6.167], [3.178, 1.835, 8.076], [4.775, 0.92, 8.623], [4.773, 0.922, 5.612], [1.598, 4.597, 1.225], [1.594, 4.595, 3.19], [3.187, 3.675, 3.715], [3.218, 3.695, 0.608], [1.591, 4.593, 6.155], [1.622, 4.611, 8.055], [3.184, 3.675, 8.623], [3.185, 3.672, 5.612]]}}, "superlattice_before_relaxing": {"cell_A": [[6.364, 0.0, 0.0], [-3.182, 5.511, 0.0], [0.0, 0.0, 29.789]], "symbols": ["In", "N", "Al", "N", "Al", "N", "Al", "N", "Al", "N", "Al", "N", "Al", "N", "Al", "N", "Al", "N", "Al", "N", "Al", "N", "Al", "N", "Al", "N", "Al", "N", "Al", "N", "Al", "N", "In", "N", "Al", "N", "Al", "N", "Al", "N", "Al", "N", "Al", "N", "Al", "N", "Al", "N", "Al", "N", "Al", "N", "Al", "N", "Al", "N", "Al", "N", "Al", "N", "Al", "N", "Ga", "N", "Ga", "N", "Al", "N", "Al", "N", "Al", "N", "Ga", "N", "Al", "N", "Al", "N", "Al", "N", "Al", "N", "Al", "N", "Al", "N", "Al", "N", "Ga", "N", "Al", "N", "Ga", "N", "Al", "N"], "positions_A": [[-0.0, 1.837, 1.216], [-0.0, 1.837, 3.35], [1.608, 0.909, 3.757], [1.719, 0.845, 0.572], [-0.0, 1.837, 6.182], [-0.0, 1.837, 8.109], [1.61, 0.907, 8.631], [1.604, 0.911, 5.653], [-1.579, 4.6, 1.208], [-1.586, 4.596, 3.134], [-0.0, 3.694, 3.757], [-0.0, 3.822, 0.572], [-1.6, 4.588, 6.194], [-1.604, 4.585, 8.084], [-0.0, 3.697, 8.631], [-0.0, 3.689, 5.653], [3.182, 1.823, 1.208], [3.182, 1.831, 3.134], [4.756, 0.909, 3.757], [4.645, 0.845, 0.572], [3.182, 1.847, 6.194], [3.182, 1.853, 8.084], [4.754, 0.907, 8.631], [4.76, 0.911, 5.653], [1.579, 4.6, 1.208], [1.586, 4.596, 3.134], [3.182, 3.674, 3.692], [3.182, 3.674, 0.655], [1.6, 4.588, 6.194], [1.604, 4.585, 8.084], [3.182, 3.674, 8.674], [3.182, 3.674, 5.6], [-0.0, 1.837, 11.161], [-0.0, 1.837, 13.295], [1.608, 0.909, 13.702], [1.719, 0.845, 10.517], [-1.579, 4.6, 11.153], [-1.586, 4.596, 13.079], [-0.0, 3.694, 13.702], [-0.0, 3.822, 10.517], [3.182, 1.823, 11.153], [3.182, 1.831, 13.079], [4.756, 0.909, 13.702], [4.645, 0.845, 10.517], [1.579, 4.6, 11.153], [1.586, 4.596, 13.079], [3.182, 3.674, 13.637], [3.182, 3.674, 10.6], [0.001, 1.831, 16.142], [-0.001, 1.833, 18.051], [1.588, 0.917, 18.621], [1.556, 0.898, 15.549], [0.002, 1.836, 21.077], [0.003, 1.798, 22.97], [1.588, 0.917, 23.554], [1.591, 0.918, 20.519], [-1.595, 4.597, 16.142], [-1.595, 4.594, 18.051], [-0.005, 3.671, 18.615], [-0.034, 3.655, 15.606], [-1.592, 4.595, 21.077], [-1.624, 4.615, 22.97], [-0.003, 3.673, 23.557], [-0.003, 3.672, 20.52], [3.183, 1.838, 16.131], [3.183, 1.838, 18.098], [4.776, 0.922, 18.632], [4.809, 0.94, 15.526], [3.18, 1.836, 21.085], [3.178, 1.835, 22.994], [4.775, 0.92, 23.54], [4.773, 0.922, 20.529], [1.598, 4.597, 16.143], [1.594, 4.595, 18.108], [3.187, 3.675, 18.632], [3.218, 3.695, 15.526], [1.591, 4.593, 21.072], [1.622, 4.611, 22.973], [3.184, 3.675, 23.54], [3.185, 3.672, 20.529], [0.001, 1.831, 26.057], [-0.001, 1.833, 27.966], [1.588, 0.917, 28.535], [1.556, 0.898, 25.464], [-1.595, 4.597, 26.057], [-1.595, 4.594, 27.966], [-0.005, 3.671, 28.53], [-0.034, 3.655, 25.521], [3.183, 1.838, 26.046], [3.183, 1.838, 28.013], [4.776, 0.922, 28.547], [4.809, 0.94, 25.44], [1.598, 4.597, 26.057], [1.594, 4.595, 28.022], [3.187, 3.675, 28.547], [3.218, 3.695, 25.44]]}, "superlattice_after_relaxing": {"cell_A": [[6.364, 0.0, 0.0], [-3.182, 5.511, 0.0], [0.0, 0.0, 29.789]], "symbols": ["In", "N", "Al", "N", "Al", "N", "Al", "N", "Al", "N", "Al", "N", "Al", "N", "Al", "N", "Al", "N", "Al", "N", "Al", "N", "Al", "N", "Al", "N", "Al", "N", "Al", "N", "Al", "N", "In", "N", "Al", "N", "Al", "N", "Al", "N", "Al", "N", "Al", "N", "Al", "N", "Al", "N", "Al", "N", "Al", "N", "Al", "N", "Al", "N", "Al", "N", "Al", "N", "Al", "N", "Ga", "N", "Ga", "N", "Al", "N", "Al", "N", "Al", "N", "Ga", "N", "Al", "N", "Al", "N", "Al", "N", "Al", "N", "Al", "N", "Al", "N", "Al", "N", "Ga", "N", "Al", "N", "Ga", "N", "Al", "N"], "positions_A": [[0.002, 1.839, 1.239], [-0.0, 1.837, 3.367], [1.607, 0.908, 3.771], [1.718, 0.842, 0.596], [-0.001, 1.837, 6.187], [-0.0, 1.837, 8.11], [1.611, 0.907, 8.629], [1.603, 0.911, 5.661], [-1.579, 4.599, 1.231], [-1.586, 4.595, 3.152], [-0.0, 3.693, 3.771], [-0.004, 3.822, 0.591], [-1.6, 4.588, 6.199], [-1.605, 4.585, 8.084], [0.0, 3.697, 8.629], [-0.0, 3.689, 5.661], [3.181, 1.823, 1.228], [3.18, 1.831, 3.15], [4.755, 0.908, 3.768], [4.646, 0.846, 0.604], [3.182, 1.847, 6.199], [3.182, 1.853, 8.084], [4.753, 0.907, 8.631], [4.76, 0.911, 5.66], [1.578, 4.599, 1.225], [1.584, 4.594, 3.149], [3.181, 3.674, 3.706], [3.184, 3.675, 0.678], [1.599, 4.588, 6.199], [1.605, 4.585, 8.084], [3.182, 3.674, 8.673], [3.181, 3.674, 5.609], [0.002, 1.838, 11.151], [0.003, 1.84, 13.278], [1.606, 0.907, 13.691], [1.721, 0.845, 10.51], [-1.577, 4.601, 11.143], [-1.585, 4.597, 13.064], [-0.003, 3.694, 13.689], [0.001, 3.823, 10.51], [3.181, 1.823, 11.148], [3.18, 1.832, 13.072], [4.759, 0.911, 13.682], [4.645, 0.845, 10.514], [1.578, 4.599, 11.147], [1.585, 4.594, 13.071], [3.185, 3.677, 13.623], [3.182, 3.675, 10.595], [0.001, 1.839, 16.129], [-0.001, 1.837, 18.045], [1.584, 0.918, 18.621], [1.569, 0.89, 15.586], [0.002, 1.835, 21.076], [0.003, 1.797, 22.964], [1.588, 0.918, 23.547], [1.589, 0.918, 20.516], [-1.592, 4.592, 16.162], [-1.596, 4.59, 18.064], [-0.006, 3.668, 18.625], [-0.036, 3.67, 15.586], [-1.59, 4.596, 21.075], [-1.621, 4.617, 22.964], [-0.003, 3.671, 23.55], [-0.003, 3.671, 20.524], [3.182, 1.843, 16.161], [3.182, 1.841, 18.117], [4.78, 0.924, 18.634], [4.794, 0.93, 15.567], [3.18, 1.834, 21.08], [3.179, 1.833, 22.986], [4.776, 0.921, 23.534], [4.774, 0.922, 20.528], [1.595, 4.589, 16.162], [1.595, 4.591, 18.121], [3.187, 3.676, 18.648], [3.219, 3.696, 15.53], [1.59, 4.594, 21.073], [1.621, 4.612, 22.968], [3.185, 3.675, 23.522], [3.185, 3.673, 20.537], [0.002, 1.831, 26.056], [-0.0, 1.833, 27.975], [1.608, 0.903, 28.504], [1.554, 0.9, 25.454], [-1.6, 4.594, 26.034], [-1.604, 4.59, 27.932], [-0.006, 3.696, 28.496], [-0.034, 3.652, 25.512], [3.183, 1.845, 26.025], [3.183, 1.848, 27.983], [4.756, 0.909, 28.516], [4.812, 0.941, 25.432], [1.605, 4.593, 26.033], [1.604, 4.589, 27.988], [3.187, 3.677, 28.543], [3.22, 3.695, 25.412]]}, "run_times": ["r²SCAN+rVV10 relaxation of a strained layer in VASP, 2 runs (32 atoms): 821 to 1,321 s each on 16 vCPUs (Intel Xeon).", "r²SCAN and HSE06 levels of a strained layer in VASP, 2 runs (32 atoms): 803 to 940 s each on 16 vCPUs (AMD EPYC).", "r²SCAN levels of a strained layer, without and with spin–orbit coupling, in VASP, 2 runs (32 atoms): 441 to 474 s each on 16 vCPUs (AMD EPYC, Intel Xeon).", "r²SCAN relaxation of the superlattice in VASP, 2 runs (96 atoms): 903 to 935 s each on 60 vCPUs (AMD EPYC)."]}